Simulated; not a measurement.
{"formula": "Fe5Al3", "space_group": "Im-3m", "property": "magnetocrystalline anisotropy and orbital moments", "method": {"name": "r²SCAN with spin–orbit coupling, by second variation with a local stand-in for r²SCAN's exchange–correlation kernel in the spins' response", "program": "dft", "known_error": "We haven't tested its orbital moments against measurements."}, "notes": ["Orbital moments are means over a site's atoms, within atomic spheres, in second variation, and positive where parallel to the atom's spin.", "The finest k-mesh has 512 points, with 66 empty bands and a smearing of 0.1 eV.", "An element's sites are numbered as they come in the structure.", "The remaining notes are on the crystal's structure and ground state.", "r²SCAN puts the magnetic metals Cr, Fe and Co too low in energy beside many of their compounds, so one that has been made can seem unstable, most of all where that element is among its competing phases.", "r²SCAN can give a metal moments that are too large, or that the real one lacks, and can choose the wrong order."], "caution": "The crystal's structure or ground state is in some doubt; see the notes after the results.", "values": {"anisotropy_constant_MJ_per_m3": null, "spin_magnetisation_T": 1.41, "orbital_moments_μB": {"spins along a": {"Fe1": 0.039, "Fe2": 0.068, "Al": 0.003}}}, "structure": {"cell": {"a": 5.845}, "sites": [["Fe", "2a", 0, 0, 0], ["Fe", "8c", 0.25, 0.25, 0.25], ["Al", "6b", 0, 0.5, 0.5]], "relaxed_in": "r²SCAN", "starting_structure": "a calculated one from the Alexandria database"}, "ground_state": {"method": "r²SCAN", "program": "dft", "energy_above_hull_meV_per_atom": 101, "magnetic_order": "ferromagnetic"}, "notes_on_the_results": {"notes": ["Spin–orbit coupling is added to the collinear state by second variation. In r²SCAN the spin moments within atomic spheres are Fe1 2.77, Fe2 2.52, Al −0.10 μB.", "The crystal and its order are cubic, so to second order in the coupling no direction is favoured. The fourth-order constant that is left isn't calculated. In a metal it is usually some hundredths of a MJ/m³, but can be much more where an atom has a large orbital moment.", "The remaining notes are on the crystal's structure and ground state.", "Another structure of this formula, one built by analogy with a form of Ni₅Al₃, in space group Cmmm, lies 52 meV per atom below the crystal."]}, "run_times": {"this_property": ["r²SCAN single point with force-theorem magnetic anisotropy (8 atoms, 8×8×8 k-mesh, spin-polarised): 29 s on 4 vCPUs (AMD EPYC)."]}}